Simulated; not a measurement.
{"formula": "V3MoCr4", "space_group": "Pmmm", "property": "magnetic moments under pressure", "method": {"name": "r²SCAN, from cells of slightly less and more volume with the shape and atoms relaxed, at 0 K", "program": "dft", "known_error": "In our tests of r²SCAN on three strongly magnetic metals, the net moment's fall with pressure was within 12% of the measured one in two of them, but three times too small in YFe₂, and in 29 crystals whose d ln m/d ln V was 1 or more, another meta-GGA found no magnetic order in half, and typically differed by a factor of two in the rest."}, "notes": ["r²SCAN can give V, Cr or Mn moments that are too large, or that the real metal lacks, and may then make it far too soft. In one test, on ten metals in which a third or more of the atoms were of those elements and had at least 1 μB, three bulk moduli were 24 to 43% below the measured ones, and the rest within 18%.", "The remaining notes are on the crystal's structure and ground state.", "r²SCAN puts the magnetic metals Cr, Fe and Co too low in energy beside many of their compounds, so one that has been made can seem unstable, most of all where that element is among its competing phases.", "r²SCAN can give a metal moments that are too large, or that the real one lacks, and can choose the wrong order."], "structure": {"cell": {"a": 2.968, "b": 4.198, "c": 8.344}, "sites": [["V", "1a", 0, 0, 0], ["V", "2r", 0, 0.5, 0.2441], ["Mo", "1c", 0, 0, 0.5], ["Cr", "1f", 0.5, 0.5, 0], ["Cr", "1h", 0.5, 0.5, 0.5], ["Cr", "2s", 0.5, 0, 0.2476]], "relaxed_in": "r²SCAN", "starting_structure": "a calculated one from the Alexandria database"}, "values": {"log_moment_slope_with_log_volume": 4.6, "hydrostatic_bulk_modulus_GPa": 149}, "ground_state": {"method": "r²SCAN", "program": "dft", "energy_above_hull_meV_per_atom": 84, "magnetic_order": "ferrimagnetic"}, "notes_on_the_results": {"notes": ["With 2% less and more volume (steps of 0.02 in ln V), and the shape and atoms relaxed, in the same magnetic order, the pressure changes by +3.15 and −2.80 GPa, which is a bulk modulus of 149 GPa. Each 1% of volume changes a by 0.34%, b by 0.30% and c by 0.36%.", "The integral of the spin density's size, which is 1.36 μB per atom, changes by −9.30% when squeezed and by +9.12% when stretched, so d ln m/d ln V is 4.60. The net moment changes by −0.063 and +0.039 μB per formula unit."]}, "run_times": {"this_property": ["r²SCAN relaxation in a fixed cell, 6 runs (8 atoms, 840 k-points, spin-polarised): from 13 s (2 steps) to 44 s (3 steps) on 16 vCPUs, summing to 2.0 min."]}}